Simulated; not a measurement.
{"formula": "CaAuBi2", "space_group": "I4/mmm", "property": "optical response and colour of a metal", "method": {"name": "r²SCAN+rVV10", "program": "dft", "known_error": "In our tests on 21 metals, its reflectance near 633 nm missed the measured one by 4 percentage points in the median, but by 19 to 28 in copper, TiN and AuAl₂, and in an earlier test by 38 in VN."}, "notes": ["The spectrum is that of independent particles, without local fields or spin–orbit coupling. The free electrons' damping isn't calculated, but taken as 0.1 eV. The transitions between bands are smeared by 0.1 eV, and their lifetimes, which would smooth peaks and dips, are left out.", "A reflectance is a flat surface's at normal incidence, and the colour is that of its mirror reflection in daylight. They and ε are means over polarisations. The film is free-standing and has that mean ε, and the sunlight is AM1.5G. The sphere is far smaller than the wavelength, and a value for a range is a mean over photon energy.", "r²SCAN+rVV10 puts the filled d bands of Au too high, so any transitions from them begin too low, in a true metal by some tenths of an eV.", "The lowest plasmon is taken as the first energy at which ε₁ rises through zero with an ε₂ under 2, or under 5 if that zero is sharp. The strongest peak of energy loss can lie far higher. Over 8 eV ε₁ often grazes zero, so the plasmon can be many eV wide, and another zero could have counted. Its energy hasn't been tested against measurement."], "values": {"unscreened_plasma_energy_of_free_electrons_eV": 4.74, "least_unscreened_plasma_energy_over_polarisations_eV": 4.0, "polarisation_of_plasmon_and_onset": "across c", "lowest_plasmon_eV": 12.46, "interband_onset_eV": null, "reflectance_percent": {"450 nm": 60, "550 nm": 60, "633 nm": 60, "650 nm": 60}, "permittivity_at_633_nm": {"ε1": -6.2, "ε2": 17}, "interband_ε2": {"0.5 eV": 142, "0.75 eV": 72, "1 eV": 41, "1.25 eV": 26, "1.5 eV": 18, "2 eV": 17, "3 eV": 10, "5 eV": 5.9}, "plasmonic_quality_−ε1/ε2_at_633_nm": 0.36, "colour_CIELAB": {"L*": 82, "a*": 0, "b*": 0, "C*": 0}, "sunlight_absorbed_by_an_opaque_piece_percent": 31, "daylight_through_a_10_nm_film_percent": 25, "width_of_hyperbolic_range_eV": 0.0, "absorption_of_a_small_sphere_in_water_um2_per_um3": {"400 to 700 nm": 17, "700 to 1350 nm": 4.6}, "mean_interband_ε2_from_800_to_2500_nm": 53}, "structure": {"cell": {"a": 4.651, "c": 19.431}, "sites": [["Ca", "4e", 0, 0, 0.1353], ["Au", "4d", 0, 0.5, 0.25], ["Bi", "4c", 0, 0.5, 0], ["Bi", "4e", 0, 0, 0.345]], "relaxed_in": "r²SCAN+rVV10", "starting_structure": "a calculated one from the Alexandria database"}, "ground_state": {"method": "r²SCAN+rVV10", "program": "dft", "energy_above_hull_meV_per_atom": 100, "magnetic_order": "none"}, "notes_on_the_results": {"notes": ["The free electrons' plasma energy is 4.74 eV (5.1 across c and 4.0 along c). The plasmon is given for light polarised across c, where the crystal conducts best. With the transitions between bands, the lowest plasmon lies at 12.46 eV, where that polarisation's ε₁ rises through zero and ε₂, with the free electrons' part, is 0.83.", "For light polarised across c, the ε₂ of the transitions between bands is already over 1 at 0.3 eV, the lowest energy that is looked at, so no onset is given. A clear window, in which it stays under 1 just above the plasmon, is looked for only where the plasmon lies under 5 eV.", "At 633 nm, by axis, ε is −9.8 + 17i across c and 1.2 + 19i along c. Depending on the polarisation, it reflects 65% across c and 51% along c, a contrast of 13 points by the unrounded values.", "The absorption of a small sphere of it in water has no strong, clear peak between 0.5 and 5 eV, but rises to 84 μm² per μm³ by 5 eV. The sphere's plasmon needs ε₁ near −3.5 and a small ε₂.", "From 1.72 eV to 2.28 eV, ε₁ is negative for one polarisation and positive for another. But to count as hyperbolic it has to be larger in size than ε₂ in both, and no such range is 0.05 eV wide. Within that stretch it comes nearest at 1.86 eV, where ε is −11 + 16i across c and 1.6 + 17i along c.", "The remaining notes are on the crystal's structure and ground state.", "Spin–orbit coupling takes the ground state's density of states at the Fermi level from 0.47 to 0.33 per eV per atom."]}, "run_times": {"this_property": ["r²SCAN+rVV10 single point with independent-particle optics (8 atoms, 392 k-points, 196-point k-mesh for the optics, 129 bands, k·p interpolation between the k-points): 94 s on 4 vCPUs (AMD EPYC)."]}}